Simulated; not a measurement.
{"material": "amorphous W₆₂Ta₂₇Ni₁₁", "family": "amorphous metals", "design": {"base": "W", "second": "Ni", "second_percent": 11, "third": "Ta", "third_percent": 27, "fourth": null, "fourth_percent": 0}, "nominal_atomic_percent": {"Ni": 11.0, "Ta": 27.0, "W": 62.0}, "method": "One cell of this glass, which learned potentials quenched from the melt and DFT then relaxed. One cell's values scatter about the glass's. So fast a quench leaves more disorder than a real glass has, and the composition may really crystallise or unmix. VASP then calculated the cells in r²SCAN at one k-point, without spin. A cell counts as relaxed if no force is over 0.15 eV/Å. For the moduli, our DFT code relaxed the atoms of this cell further, to a tolerance of 0.01 eV/Å, in r²SCAN at one k-point, at VASP's volume and with spin treated as in VASP. No atom moved by more than 0.02 Å. Our DFT code then relaxed the atoms again under each of six strains, at ±1%. A cell gives no moduli if an atom then moves by over 0.15 Å. One k-point is coarse for a metal, so a finer mesh could move the moduli either way. The moduli are Voigt's averages, an upper bound. Neighbours are counted within the mean of their solid-angle shells, and their means are over the atoms. The mean bond length averages each kind of bond's median. The formation energy is from the elements' crystals and molecules, whose runs had their own cutoff and k-meshes, with no correction.", "check_against_measurements": {"summary": "Against measurements on amorphous metals, this method's mean error, and its root-mean-square error in a change, were: density 3% high and 9% (31 cases); Young's modulus 9% low and 17% (58 cases, and 2 with no value). Over amorphous materials of all sorts, they were 1% high and 2% for 50 bond lengths, and 1% high and 13% for 53 coordination numbers. No formation energy or thermal conductivity was compared. Magnetisations were compared almost only for alloys rich in Fe, Co and Ni. The spins start parallel, so a dilute alloy can keep a moment here and really be no ferromagnet, as Co₄₅Y₅₅ did, with 0.12 T. Moduli for which DFT relaxed the atoms under strain, as here, weren't compared with measurements. In those that were, a learned potential proposed how the atoms shift, which relaxes them less fully, and so gives stiffer values. So this record's method is probably further below measured moduli, on average, than that comparison shows.", "properties": {"density": {"bar": "missed, with an error in a change of 9%, against a bar of 5.5% and 80% for predicting no change", "least_change_taken_as_resolved": "10%"}, "Young's modulus": {"bar": "unchecked", "least_change_taken_as_resolved": "22%"}}}, "atoms_in_the_cell": {"Ni": 11, "Ta": 28, "W": 64}, "density_g_per_cm3": 17.229, "youngs_modulus_gpa": 156.008, "mean_coordination": 12.718, "mean_bond_length_angstrom": 2.87, "formation_energy_ev_per_atom": 0.277, "bulk_modulus_gpa": 247.523, "shear_modulus_gpa": 55.919, "failures": [], "structure_from_the_learned_potential": {"cubic_cell_side_angstrom": 11.902, "positions_angstrom": {"Ni": [[8.43, 4.204, 1.968], [0.409, 6.268, 10.843], [10.699, 2.54, 7.51], [6.164, 7.499, 3.672], [8.11, 6.441, 2.389], [5.999, 10.841, 11.834], [4.452, 9.3, 6.343], [10.059, 9.837, 10.77], [2.163, 7.247, 4.152], [3.914, 9.073, 4.007], [5.666, 10.296, 9.357]], "Ta": [[8.59, 0.687, 7.11], [3.907, 7.419, 1.982], [2.315, 9.176, 11.901], [6.34, 0.281, 2.396], [2.357, 8.056, 7.101], [5.21, 5.543, 10.208], [7.349, 8.464, 10.682], [3.65, 4.431, 0.691], [11.445, 0.373, 6.199], [3.915, 11.649, 10.766], [5.692, 5.155, 2.904], [1.297, 11.228, 7.902], [10.744, 4.581, 9.65], [2.59, 1.721, 5.678], [4.362, 3.2, 7.961], [0.829, 0.294, 3.658], [1.616, 9.313, 2.778], [1.909, 2.552, 2.476], [9.001, 10.159, 5.846], [4.444, 6.8, 5.335], [9.698, 7.148, 6.856], [2.045, 5.027, 5.75], [10.546, 11.25, 8.706], [2.8, 7.035, 10.216], [10.096, 7.398, 9.938], [11.245, 9.893, 4.347], [8.817, 4.493, 7.325], [2.014, 11.686, 1.223]], "W": [[9.107, 8.205, 0.857], [10.152, 0.643, 3.9], [11.704, 8.449, 0.242], [8.642, 7.992, 4.197], [8.741, 10.394, 3.009], [0.598, 8.804, 9.546], [9.476, 3.183, 11.666], [11.479, 9.213, 7.122], [11.013, 10.723, 1.497], [6.521, 10.683, 6.979], [11.32, 4.876, 6.402], [6.881, 7.995, 6.237], [2.986, 4.975, 3.205], [4.284, 10.299, 1.686], [3.111, 9.771, 9.123], [3.568, 11.894, 3.725], [5.942, 1.103, 8.683], [0.596, 6.343, 8.235], [7.357, 5.458, 5.111], [4.56, 2.61, 3.158], [11.806, 2.021, 9.931], [4.645, 2.661, 10.571], [2.18, 4.254, 10.013], [1.942, 10.266, 5.427], [7.861, 6.489, 8.838], [1.364, 6.589, 1.408], [0.12, 2.787, 4.952], [9.371, 2.849, 5.284], [6.222, 10.059, 4.377], [4.017, 11.579, 7.262], [0.442, 4.017, 0.305], [7.108, 2.938, 3.762], [6.666, 9.045, 1.831], [7.677, 0.525, 4.665], [4.779, 4.042, 5.379], [4.787, 8.704, 11.236], [6.014, 5.408, 7.436], [4.358, 1.302, 0.99], [2.15, 2.018, 11.577], [8.969, 2.087, 9.269], [8.435, 9.269, 8.309], [8.787, 1.374, 1.761], [0.763, 11.387, 10.697], [9.97, 0.481, 11.217], [3.338, 5.669, 7.901], [7.073, 1.307, 11.377], [5.229, 7.921, 8.374], [10.871, 7.753, 2.76], [8.172, 5.595, 11.467], [6.419, 3.398, 0.75], [2.675, 1.357, 8.992], [11.682, 1.398, 0.98], [10.528, 5.768, 0.94], [1.208, 3.227, 7.77], [0.034, 7.338, 5.285], [6.94, 2.813, 6.694], [7.851, 11.35, 9.745], [9.808, 5.288, 4.151], [5.316, 1.173, 5.471], [0.381, 5.141, 3.422], [10.669, 3.231, 2.518], [6.099, 6.688, 0.676], [7.098, 3.772, 9.658], [8.303, 10.781, 0.497]]}}, "structure_relaxed_by_dft": {"cubic_cell_side_angstrom": 11.899, "positions_angstrom": {"Ni": [[8.39, 4.148, 1.944], [0.369, 6.247, 10.802], [10.678, 2.48, 7.508], [6.153, 7.495, 3.647], [8.066, 6.384, 2.353], [6.032, 10.852, 11.82], [4.522, 9.281, 6.267], [10.053, 9.847, 10.743], [2.182, 7.263, 4.174], [3.924, 9.076, 3.966], [5.642, 10.306, 9.349]], "Ta": [[8.587, 0.74, 7.114], [3.898, 7.407, 1.98], [2.285, 9.222, 0.045], [6.316, 0.251, 2.417], [2.368, 8.089, 7.069], [5.233, 5.537, 10.207], [7.379, 8.522, 10.688], [3.62, 4.485, 0.726], [11.439, 0.35, 6.155], [3.91, 11.679, 10.715], [5.681, 5.154, 2.854], [1.358, 11.202, 7.878], [10.719, 4.578, 9.633], [2.573, 1.714, 5.71], [4.369, 3.248, 7.953], [0.865, 0.291, 3.679], [1.612, 9.298, 2.788], [1.903, 2.573, 2.458], [8.997, 10.157, 5.844], [4.456, 6.821, 5.279], [9.678, 7.125, 6.875], [2.075, 5.085, 5.822], [10.574, 11.331, 8.686], [2.762, 6.874, 10.706], [10.074, 7.389, 9.949], [11.235, 9.85, 4.349], [8.789, 4.516, 7.275], [2.026, 11.703, 1.214]], "W": [[9.121, 8.19, 0.854], [10.151, 0.628, 3.867], [11.673, 8.426, 0.211], [8.592, 7.942, 4.162], [8.761, 10.377, 3.03], [0.552, 8.819, 9.484], [9.475, 3.155, 11.666], [11.446, 9.224, 7.125], [11.086, 10.701, 1.499], [6.52, 10.724, 6.998], [11.324, 4.832, 6.373], [6.928, 7.991, 6.263], [2.99, 4.968, 3.284], [4.299, 10.267, 1.648], [3.071, 9.656, 9.251], [3.581, 11.836, 3.713], [5.932, 1.113, 8.724], [0.575, 6.377, 8.175], [7.352, 5.399, 5.04], [4.529, 2.575, 3.165], [11.81, 2.046, 9.937], [4.639, 2.701, 10.571], [2.189, 4.308, 9.934], [1.9, 10.25, 5.375], [7.797, 6.518, 8.852], [1.369, 6.554, 1.398], [0.146, 2.792, 4.924], [9.368, 2.831, 5.214], [6.281, 9.999, 4.411], [4.002, 11.432, 7.355], [0.45, 4.006, 0.25], [7.026, 2.914, 3.758], [6.689, 9.024, 1.825], [7.673, 0.543, 4.689], [4.79, 4.018, 5.362], [4.789, 8.728, 11.231], [6.025, 5.423, 7.381], [4.388, 1.308, 0.994], [2.175, 2.037, 11.579], [8.952, 2.074, 9.291], [8.479, 9.267, 8.284], [8.713, 1.382, 1.754], [0.779, 11.443, 10.691], [10.002, 0.478, 11.233], [3.405, 5.788, 7.971], [7.097, 1.301, 11.347], [5.145, 7.947, 8.395], [10.86, 7.736, 2.744], [8.172, 5.545, 11.435], [6.365, 3.424, 0.717], [2.635, 1.471, 8.952], [11.682, 1.426, 1.007], [10.529, 5.762, 0.906], [1.195, 3.252, 7.731], [0.048, 7.322, 5.297], [6.921, 2.78, 6.689], [7.861, 11.324, 9.721], [9.818, 5.303, 4.14], [5.27, 1.144, 5.499], [0.377, 5.157, 3.427], [10.659, 3.252, 2.52], [6.093, 6.679, 0.624], [7.088, 3.752, 9.655], [8.352, 10.781, 0.517]]}}, "run_times": ["tight r²SCAN relaxation in our DFT code, 6 runs (97 to 103 atoms): 36 to 193 s each on 16 vCPUs (AMD EPYC, Intel Xeon).", "r²SCAN relaxations in our DFT code at a strain of each sign, 31 runs (97 to 103 atoms): 80 to 402 s each on 16 vCPUs (AMD EPYC, Intel Xeon)."]}